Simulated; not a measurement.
{"step": "COH* → OH* + C*", "face": "C54-TiSi₂(131)", "about": "Part of a network of reactions for the thermal atomic layer deposition of TiSi2 on itself. The slab was cut from the crystal at rev-vdW-DF2's lattice (a = 4.805, b = 8.267, c = 8.541 Å), and is 7.5 Å thick, with its lowest 50% of atoms held and Si and Ti outermost. In rev-vdW-DF2 its surface energy is 10% above that of the lowest face that was tried, (111), at chemical potentials midway between those of the film's equilibria with its two neighbouring solids. In rev-vdW-DF2's tests of this slab with Cl, CO and an adatom, a finer k-mesh than the energies' moved an energy of adsorption by up to 0.01 eV (0.8%), a wider cell (where the site was the same) by 0.008 eV (0.5%), and more held layers by 0.01 eV (0.7%), where the percentages are of those energies' mean size. By rev-vdW-DF2's static energies this ending would take up more Si even at the film's Si-poor limit, so a lone fragment here binds to a face that would probably be partly covered. The film is taken to be this form of the crystal, though it may grow in another, or be amorphous.", "method": "Plane-wave PAW DFT in our DFT code. rev-vdW-DF2 made the structures and vibrations, from starts that learned potentials proposed, and r²SCAN+rVV10, optB88-vdW and RPBE are single points on those structures. optB88-vdW is close kin to rev-vdW-DF2, so their agreement shows little, and RPBE has no dispersion, so it binds large fragments too weakly. A star marks what is adsorbed. Each fragment is alone in its cell on a clean face, where a film that grows is crowded and rough. Energies are electronic, with no zero-point energy unless they say so. The slab is Ti24Si48, with its lowest 36 atoms held, in a cell of 1.11 nm² by 22.5 Å, with a dipole correction. Its k-mesh is 2×2 shifted for structures and 3×3 shifted for energies, which are extrapolated from a Gaussian smearing of 0.2 eV. Each energy had a search for lower electronic states. rev-vdW-DF2's also tested for a magnet, and the other methods have spin only where it found one. Wavenumbers are with the slab held still, so by the reduced mass the stretch of a bond to one of its atoms is too low, by up to about half where that atom is much the lighter. Reactants and products are each at their lowest found, and apart, from runs that aren't among those timed here. Atoms count as bonded within 1.22 times the sum of their covalent radii plus 0.1 Å, and hollows of different stacking aren't told apart.", "search": "The learned potential PET-MAD began 18 scans and 40 guesses with the bonds half made, and refined the lowest, which it also tried at 24 other places. Another learned potential climbed from 32 copies of the lowest tops. DFT tried 2 of the lowest paths, and a lower one may exist. Moves between sites and conformers are taken to be faster than the step. One calculator jumped between all these structures, which is the likely cause of any warning on its trajectory's energy.", "known_errors": ["Against 15 barriers of small molecules on Ru, Rh, Ir and NiAl, derived from measurements (three are those of functionals that match molecular beams, one of them RPBE), the mean absolute error was 0.41 eV (46% of the mean size) in rev-vdW-DF2, 0.50 (55%) in r²SCAN+rVV10, 0.35 (39%) in optB88-vdW and 0.16 (18%) in RPBE. On average rev-vdW-DF2 put the 7 from the gas 0.56 eV (77%) too low, the 5 splittings on the surface 0.29 eV (31%) too low and the 3 recombinations 0.28 eV (22%) too high. In rev-vdW-DF2, 29 differences between them of over 0.2 eV (0.87 on average) were 58% off, and 86% had the right sign. So rev-vdW-DF2 missed our pass mark (0.2 eV and 25%, with differences under 50% off and 85% right in sign). RPBE met it. Trends between faces are barely tested. No measured case had a halogen, a precursor or a large ligand, or was on Mo or a silicide.", "A random 162 steps were searched again on PET-MAD alone, about three times as hard and from another seed. In rev-vdW-DF2 its top was over 0.1 eV lower (about 14% of a typical barrier) in 24, and that much higher in 11. Only 10 of the lower ones were converged saddles that lead to the products, and those were at most 0.5 eV lower.", "As a test of the program alone, VASP made r²SCAN+rVV10 single points on the same structures for 1099 steps of smaller fragments without spin. Its barriers differed from our DFT code's by a mean 0.004 eV (0.6% of their mean size), and by at most 0.03."], "outcome": "The top is a saddle that was converged on DFT's forces, with a negative curvature along its mode. DFT relaxations from its two sides gave the structures before and after it. Those could stop at 0.05 eV/Å, so either may be a shelf and no true minimum.", "top_above_the_reactants_eV": {"rev-vdW-DF2": 0.32, "r²SCAN+rVV10": 0.29, "optB88-vdW": 0.23, "RPBE": 0.37, "range": "0.14 eV, 46% of their mean size (0.09 eV without RPBE)"}, "reaction_energy_eV": {"rev-vdW-DF2": -1.28, "r²SCAN+rVV10": -1.38, "optB88-vdW": -1.44, "RPBE": -1.26, "range": "0.18 eV, 13% of their mean size (0.16 eV without RPBE)", "signs": "agree"}, "rates": {"about": "By transition-state theory, at kT/h over the highest in free energy of the top and the two sides, with no tunnelling, diffusion or count of equivalent paths. Where two fragments meet, a constant is per site, and is to be multiplied by both coverages. The adsorbate's atoms vibrate harmonically on a rigid slab, with imaginary modes and those under 50 cm⁻¹ raised to that, which understates the entropy of what is loosely bound.", "°C": [200, 300, 400], "forward": {"rev-vdW-DF2_zero_point_change_to_the_top_eV": -0.07, "rev-vdW-DF2_prefactor_over_the_top_at_300_°C_per_s": "9.8e+12", "log10_rate_constant_per_s": {"rev-vdW-DF2": [10.2, 10.8, 11.2], "r²SCAN+rVV10": [10.6, 11.1, 11.4], "optB88-vdW": [11.2, 11.6, 11.9], "RPBE": [9.7, 10.3, 10.7], "range": [1.5, 1.3, 1.2], "range_without_RPBE": [1.0, 0.8, 0.7]}}, "backward": {"rev-vdW-DF2_zero_point_change_to_the_top_eV": 0.02, "rev-vdW-DF2_prefactor_over_the_top_at_300_°C_per_s": "6.0e+11", "log10_rate_constant_per_s": {"rev-vdW-DF2": [-5.4, -2.5, -0.4], "r²SCAN+rVV10": [-6.1, -3.0, -0.9], "optB88-vdW": [-6.2, -3.1, -0.9], "RPBE": [-5.8, -2.8, -0.6], "range": [0.8, 0.6, 0.5], "range_without_RPBE": [0.8, 0.6, 0.5]}}}, "in_rev-vdW-DF2": {"apart": {"COH*": "C to 1 Si and 2 Ti; O to 1 Ti", "C*": "C to 2 Si and 2 Ti", "OH*": "O to 1 Ti"}, "along_the_path": {"before": {"eV_against_the_top_on_the_structures_mesh": -0.25, "parting_C1–O2_Å": 1.48, "bonded": "C to 2 Si and 2 Ti; O to 1 Ti"}, "top": {"eV_against_the_top_on_the_structures_mesh": 0.0, "parting_C1–O2_Å": 1.85, "bonded": "C to 2 Si and 2 Ti; O to 1 Ti"}, "after": {"eV_against_the_top_on_the_structures_mesh": -1.39, "parting_C1–O2_Å": 3.07, "bonded": "C to 2 Si and 2 Ti; O to 1 Ti"}}, "at_the_top": {"bonds_to_the_slab_Å": {"C1–Si(s)": [1.82, 1.85], "C1–Ti(s)": [2.18, 2.39], "O2–Ti(s)": [2.04]}, "own_bonds_Å": {"O2–H3": 0.98}, "bader_charge_e": -2.17, "bader_charges_e": {"C1": -1.72, "O2": -1.0, "H3": 0.55}, "work_function_eV": {"clean": 4.38, "with_it": 4.43}, "d_band_centre_of_the_bonded_atoms_when_clean_eV": 1.09, "largest_move_of_a_slab_atom_Å": 0.84, "wavenumbers_cm-1": "399i 166 267 362 412 514 724 838 3606", "structure_Å": "C1 0.00 0.00 0.29; O2 0.96 -0.58 1.76; H3 1.48 0.19 2.05; Ti(s) -1.33 1.79 -0.58; Si(s) 1.26 0.89 -0.72; Si(s) -1.69 -0.68 0.36; Ti(s) 1.53 -1.53 0.04"}}, "notes_on_the_results": {"doubts": ["C* moves an atom of the slab by 0.88 Å, so it doesn't simply lie on the face as that was cut.", "The top moves an atom of the slab by 0.84 Å, so it doesn't simply lie on the face as that was cut."]}, "run_times": ["a search for a fragment's poses with the learned potential PET-MAD (75 atoms): 128 s on 16 vCPUs (Intel Xeon).", "a search for a step's saddles with the learned potential PET-MAD (75 atoms): 354 s on 16 vCPUs (AMD EPYC).", "rev-vdW-DF2 search for a saddle and its ends in our DFT code, with the learned potential PET-MAD choosing the steps (75 atoms): 379 s on 16 vCPUs (AMD EPYC).", "rev-vdW-DF2 relaxation of a slab in our DFT code (72 atoms): 31 s on 16 vCPUs (AMD EPYC).", "rev-vdW-DF2 single point on a slab in our DFT code, with a search for lower electronic states, 3 runs (72 to 75 atoms): 17 to 304 s each on 16 vCPUs (AMD EPYC, Intel Xeon).", "r²SCAN+rVV10 single point on a slab in our DFT code, with a search for lower electronic states, 2 runs (72 to 75 atoms): 94 to 97 s each on 16 vCPUs (AMD EPYC).", "optB88-vdW single point on a slab in our DFT code, with a search for lower electronic states, 2 runs (72 to 75 atoms): 34 to 41 s each on 16 vCPUs (AMD EPYC).", "RPBE single point on a slab in our DFT code, with a search for lower electronic states, 2 runs (72 to 75 atoms): 36 to 38 s each on 16 vCPUs (Intel Xeon).", "searches for saddles and their ends with a learned potential, and not DFT (75 atoms): 27 s on one shared H100.", "rev-vdW-DF2 force constants of an adsorbate by finite differences in our DFT code (75 atoms): 328 s on 16 vCPUs (Intel Xeon)."]}